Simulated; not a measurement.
{"what": "The passage of one Se atom through graphene with a Stone–Wales defect.", "series": ["Non-metal atoms through graphene with a Stone–Wales defect (the atom changes)", "Se atoms through openings in graphene (the opening changes)", "Se atoms through sheets with a Stone–Wales defect (the sheet changes)"], "method": "Plane-wave PAW DFT in VASP 6.6.1, with Gaussian smearing of 0.05 eV, and a correction of the energy for the cell's dipole. Structures, and every value that names no other method, are from r²SCAN+rVV10 on a shifted 2×2 k-mesh, at its own lattice constant. Structures, paths and vibrations are on quicker settings (450 eV, coarser grids and softer datasets), and the values under energies are single points at 500 eV. At each minimum and top the next lower total moment was tried too. So was the next higher, if the free guest and the empty sheet have that much, if moments were opposed, or if the gap for turning a spin was under 1.2 eV. Where a low-lying state had two or more unpaired electrons on separate atoms, one start with those opposed was tried as well. Each value under energies includes the change that r²SCAN+rVV10 gave on a shifted 4×4 k-mesh. The periodic cell is neutral, with one guest, and the sheet free-standing, with no substrate or field. Spin is collinear, with no spin–orbit coupling. Energies are static, with no zero-point or thermal terms, except where they say so.", "search": "The learned potential PET-MAD-S 1.6 proposed the structures: it dropped the atom on up to ten spots of each face (or of one, where they're alike) and put it at 16 random places in the sheet, all within 2.5 Å of the defect's middle, and relaxed 14 ways through, of which 2 had their minima relaxed in DFT. The minima and tops given here were then relaxed in r²SCAN+rVV10, with every atom free and the cell fixed, by our own optimiser. A hop's images were roughly relaxed across it, each with a spring to its proposed place, and its saddle was then converged with no spring. A saddle's order was tested only in the guest's own vibrations. The atom was also dropped into the widest channel in r²SCAN+rVV10 itself, and straight over the potential's best landing if that lay within the sheet and no other drop had reached it. The path is the lowest over all those hops, which may be joined through copies by symmetry. Hops that looked far lower than the highest weren't climbed. No path was tried on which the atom stays behind in place of one of the sheet's, or carries one away, so a lower route may exist.", "lab_check": "This kind missed its only measured barrier: r²SCAN+rVV10 gives 4.2 eV for H through flat graphene, four times the 1.0 eV that one lab infers for it (Sun et al., arXiv:1912.09220), perhaps of another process. H's binding to graphene is within 3% of a value inferred from its lifetime on graphite, and Si's bond in graphene's vacancy within 4% of its imaged length. Six of seven observed sites or moments are right. The exception is H on h-BN, which is seen on B in a thin film, and here rests unbonded. Nothing is checked for the chalcogenides, or for a barrier at a defect.", "known_errors": "The search can miss a lower path or minimum. Two random cases that were searched again, harder and from another seed, gave the same within 1 meV, which is too few to say how often. The cell's size is still untested for atoms. The other functionals are at the main one's lattice constant, so part of their spread is strain. In graphene and h-BN, RPBE gains about 0.8 eV for each Å by which the sheet's bonds lengthen in all, which can be most of a low barrier, and rev-vdW-DF2 a third of that. ", "definitions": "A minimum counts if the guest has pulled none of the sheet's atoms from its place and lies within 3.3 Å of the defect's axis, or else only where no other was found. A landing is the lowest such one that an atom dropped from that side relaxed into, which can lie within the sheet, or any lower one on the paths at over 0.5 Å from the middle on that side, if the way from there has the same top. A barrier is the path's top over that landing, so it leaves out the energy to get away again afterwards. The binding energy is the free atom's and the empty sheet's, less that of the deepest minimum that counts, which needn't lie on the path. A height is over the sheet's middle plane, as that lies about the atom. ", "empty_sheet": {"cell": "C72", "lattice_constant_A": 2.456, "faces_are_alike": true, "widest_straight_channel_radius_to_the_nuclei_A": 1.5, "buckling_A": 1.26, "cell_moment_muB": 0, "about": "It was relaxed from the lowest form that an earlier search, in our DFT code, had found from starts near the plain cut. One whose atoms have hopped to other sites could be lower.", "largest_move_as_the_opening_relaxed_A": 0.67}, "free_atom_moment_muB": {"r²SCAN+rVV10": 2.0, "HSE06+D3(BJ)": 2.0, "rev-vdW-DF2": 2.0, "RPBE+D3(0)": 2.0}, "outcome": "In the atom's deepest minimum the rotated bond has turned back, so the defect is gone, which gains the sheet alone 5.3 eV in r²SCAN+rVV10. The lowest path that was found goes by way of that healed sheet, so its top is no barrier for passing through the defect, and neither that nor a binding energy is given.", "landing_from_above": {"height_A": 3.08, "nearest_neighbours_A": {"C": [3.15, 3.17]}, "moment_in_the_guest's_paw_sphere_muB": 1.07, "guest_bader_charge_e": -0.06, "largest_move_of_a_sheet_atom_A": 0.97, "sheet_bonds_opened": ["C–C from 1.47 to 2.46 Å", "C–C from 1.47 to 2.46 Å"], "sheet_bonds_made": ["C–C from 2.46 to 1.42 Å", "C–C from 2.46 to 1.42 Å"], "cell_moment_muB": {"r²SCAN+rVV10": 2.0, "HSE06+D3(BJ)": 2.0, "rev-vdW-DF2": 1.99, "RPBE+D3(0)": 2.0}}, "top_of_the_path": {"nearest_neighbours_A": {"C": [1.78, 1.78]}, "moment_in_the_guest's_paw_sphere_muB": 0.0, "guest_bader_charge_e": 0.65, "largest_move_of_a_sheet_atom_A": 3.07, "sheet_bonds_opened": ["C–C from 1.47 to 3.82 Å", "C–C from 1.47 to 3.56 Å"], "cell_moment_muB": 0, "energy_of_deforming_the_sheet_alone_eV": 8.81}, "path": {"about": "From above to below, in r²SCAN+rVV10 on the quicker settings and the coarser mesh. Energies count from the landing from above, and the images' include the smearing's entropy. Images are only roughly relaxed, on springs, and can lie a few per cent over a saddle. Of two humps in a hop that mirror each other only one was climbed.", "steps": [{"minimum_eV": 0.0, "height_A": 3.08, "nearest_neighbours_A": {"C": [3.15, 3.17]}}, {"hop": "not climbed, as it looked far lower than the highest"}, {"minimum_eV": 4.4, "height_A": 2.2, "nearest_neighbours_A": {"C": [2.03, 2.03]}}, {"hop": "a copy of another by symmetry", "top_eV": 8.77, "images_height_A": [2.2, 2.28, 2.28, 2.22, 1.97, 1.79, 1.76, 1.57, 1.23], "images_eV": [4.4, 4.81, 5.01, 4.92, 5.31, 6.31, 8.54, 8.77, 7.75], "images_cell_moment_muB": [0.0, 0.0, 0.0, 0.0, 0.0, 0.0, 0.0, 0.0, 0.0], "its_dips_relaxed": [{"minimum_eV": 4.85, "height_A": 2.29, "nearest_neighbours_A": {"C": [2.05, 2.11]}}]}, {"minimum_eV": 7.75, "height_A": 1.23, "nearest_neighbours_A": {"C": [1.95, 1.95, 1.98, 1.98]}}, {"hop": "a copy of another by symmetry", "top_eV": 9.41, "images_height_A": [1.23, 0.97, 0.74, 0.2, -0.33, -0.88, -1.4, -1.64, -1.77], "images_eV": [7.75, 8.64, 9.16, 9.41, 9.08, 8.17, 7.33, 7.17, 6.75], "images_cell_moment_muB": [0.0, 0.0, 0.0, 0.0, 0.0, 0.0, 0.0, 0.0, 0.0]}, {"minimum_eV": 6.75, "height_A": -1.77, "nearest_neighbours_A": {"C": [1.89, 1.89]}}, {"hop": "not climbed, as it looked far lower than the highest"}, {"minimum_eV": 0.0, "height_A": -3.08, "nearest_neighbours_A": {"C": [3.15, 3.17]}}], "crosses_this_far_from_the_axis_A": 0.6, "higher_paths_tops_eV": [11.69]}, "structures": {"about": "Cartesian positions in Å, from r²SCAN+rVV10, of the guest and then of 24 of the sheet's atoms about its way.", "cell": [[14.737, 0.0, 0.0], [-7.368, 12.762, 0.0], [0.0, 0.0, 14.0]], "empty": ["C -0.31 -0.54 -0.23", "C 0.31 0.54 0.23", "C -1.69 2.41 0.22", "C -0.36 1.84 0.39", "C -1.77 3.87 0.26", "C 1.77 -3.87 -0.26", "C 0.36 -1.84 -0.39", "C 1.69 -2.41 -0.22", "C 1.77 0.61 0.39", "C 2.93 -0.25 0.22", "C 0.72 2.67 0.63", "C 1.95 1.96 0.63", "C 0.66 4.05 0.57", "C 2.92 -1.69 0.00", "C 4.24 0.40 0.26", "C 3.17 2.60 0.57", "C -4.24 -0.40 -0.26", "C -3.17 -2.60 -0.57", "C -2.93 0.25 -0.22", "C -1.77 -0.61 -0.39", "C -2.92 1.69 0.00", "C -0.66 -4.05 -0.57", "C -1.95 -1.96 -0.63", "C -0.72 -2.67 -0.63"], "landing_from_above": ["Se 1.21 -0.03 3.08", "C -0.62 0.36 0.00", "C 0.61 -0.36 0.00", "C -1.84 2.48 0.00", "C -0.61 1.77 -0.01", "C -1.84 3.90 0.00", "C 1.84 -3.90 0.00", "C 0.61 -1.77 0.00", "C 1.84 -2.48 0.00", "C 1.84 0.36 0.00", "C 3.07 -0.36 0.00", "C 0.61 2.48 0.00", "C 1.84 1.77 0.00", "C 0.61 3.90 0.00", "C 3.07 -1.77 0.00", "C 4.30 0.35 0.00", "C 3.07 2.48 0.00", "C -4.30 -0.35 0.00", "C -3.07 -2.48 0.00", "C -3.07 0.35 0.00", "C -1.84 -0.35 0.00", "C -3.07 1.77 0.00", "C -0.61 -3.90 0.00", "C -1.84 -1.77 0.00", "C -0.61 -2.48 0.00"], "top_of_the_path": ["Se 0.52 -0.31 0.88", "C -1.70 0.19 2.41", "C -1.00 1.17 2.03", "C -1.84 2.57 0.47", "C -0.61 2.07 1.05", "C -1.82 3.91 0.06", "C 1.89 -3.96 -0.16", "C 0.65 -2.01 0.36", "C 1.89 -2.56 0.02", "C 2.04 0.43 0.35", "C 3.16 -0.35 0.02", "C 0.69 2.57 0.59", "C 1.94 1.84 0.39", "C 0.67 3.92 0.16", "C 3.10 -1.79 -0.07", "C 4.37 0.35 -0.15", "C 3.14 2.51 0.05", "C -4.27 -0.39 0.07", "C -3.05 -2.52 0.17", "C -3.10 0.30 0.51", "C -2.12 -0.52 1.18", "C -3.04 1.77 0.38", "C -0.60 -3.97 0.07", "C -1.88 -1.87 0.65", "C -0.62 -2.61 0.43"]}, "run_times": ["r²SCAN+rVV10 relaxations of the perfect sheet's unit in VASP, at eight lattice constants (2 atoms): 292 s on 8 vCPUs (AMD EPYC).", "r²SCAN+rVV10 relaxation in VASP, with any trials of other spin states, 16 runs (72 to 73 atoms): 642 to 10,098 s each on 16 vCPUs (AMD EPYC, Intel Xeon).", "a search for resting places and paths, by the learned potential PET-MAD-S 1.6 (73 atoms): 1,666 s on 8 vCPUs (AMD EPYC).", "r²SCAN+rVV10 relaxation of one image across its path, in VASP, 32 runs (73 atoms): 1,176 to 7,128 s each on 16 vCPUs (AMD EPYC, Intel Xeon).", "r²SCAN+rVV10 search for a saddle in VASP, with the guest's vibrations and any trials of other spin states there, 3 runs (73 atoms): 1,770 to 6,165 s each on 16 vCPUs (AMD EPYC, Intel Xeon).", "single points in VASP, with any trials of other spin states, by r²SCAN+rVV10, rev-vdW-DF2, RPBE+D3(0), 3 runs (72 to 73 atoms): 1,383 to 15,607 s each on 16 vCPUs (AMD EPYC).", "single points in VASP, with any trials of other spin states, by r²SCAN+rVV10, HSE06+D3(BJ), 3 runs (72 to 73 atoms): 1,512 to 11,825 s each on 32 vCPUs (AMD EPYC, Intel Xeon).", "single points in VASP, with any trials of other spin states, by r²SCAN+rVV10 (72 atoms): 4,290 s on 16 vCPUs (Intel Xeon).", "the guest's vibrations by finite differences, in r²SCAN+rVV10, in VASP (73 atoms): 7,512 s on 16 vCPUs (AMD EPYC).", "single points in VASP, with any trials of other spin states, by r²SCAN+rVV10, rev-vdW-DF2, RPBE+D3(0) (1 atoms): 511 s on 8 vCPUs (AMD EPYC).", "single points in VASP, with any trials of other spin states, by r²SCAN+rVV10, HSE06+D3(BJ) (1 atoms): 389 s on 8 vCPUs (AMD EPYC).", "single points in VASP, with any trials of other spin states, by r²SCAN+rVV10 (1 atoms): 141 s on 8 vCPUs (AMD EPYC)."]}